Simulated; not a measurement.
{"fragment": "OH", "formula": "HO", "covered_by": "acac*, 3 in the cell, or 1.9 a nm²", "abbreviations": {"acac": "acetylacetonate, C5H7O2"}, "face": "Ir(111)", "about": "Part of a network of reactions for the thermal atomic layer deposition of Ir on itself. The slab was cut from the crystal at rev-vdW-DF2's lattice (a = 3.859 Å), and is 11.1 Å thick, with its lowest 67% of atoms held. In rev-vdW-DF2's tests of this slab with Cl, CO and an adatom, a finer k-mesh than the energies' moved an energy of adsorption by up to 0.02 eV (1.0%), a wider cell (where the site was the same) by 0.05 eV (2.3%), and more held layers by 0.06 eV (2.9%), where the percentages are of those energies' mean size.", "method": "Plane-wave PAW DFT in our DFT code. rev-vdW-DF2 made the structures and vibrations, from starts that learned potentials proposed, and r²SCAN+rVV10, optB88-vdW and RPBE are single points on those structures. optB88-vdW is close kin to rev-vdW-DF2, so their agreement shows little. RPBE has no dispersion, so it binds large fragments too weakly, to the slab and to each other. A star marks what is adsorbed. Energies are electronic, with no zero-point energy unless they say so. PET-MAD ran with D3 dispersion. The slab is Ir150, with its lowest 100 atoms held, in a cell of 1.61 nm² by 30 Å, with a dipole correction. Its k-mesh is 2×2 shifted for structures and 3×3 shifted for energies, which are extrapolated from a Gaussian smearing of 0.2 eV. Each energy had a search for lower electronic states. rev-vdW-DF2's also tested for a magnet, and the other methods have spin only where it found one. In a bond or a structure the slab's atoms are marked (s) and the layer's (l), and z is from the slab's highest atom under the layer alone. Atoms count as bonded within 1.22 times the sum of their covalent radii plus 0.1 Å, and hollows of different stacking aren't told apart. Wavenumbers are with the slab held still, so by the reduced mass the stretch of a bond to one of its atoms is too low, by up to about half where that atom is much the lighter. The layer is held still too, so the stretch of a heavy atom's bond to one of its light atoms can be several times too low. The layer's copies are spectators, and whatever the equation names is added to them. Every structure has that same count, which stay whole on the slab but are arranged anew, and its energy is taken against the layer alone, as its own search arranged it, which needn't be the lowest way. What is added can squeeze the spectators into the rest of a small cell, which can cost more than on a wide face at this coverage. Only a metal atom that is added, bare or in a complex, may bond to spectators, and not if one of its ligands is their like. Any other bond to one counts as another species, and so as another step. Whether such a layer would form, or last at a process's temperature, isn't tested here.", "the_layer_alone_in_rev-vdW-DF2": {"copies_by_their_bonds": {"C to 1 Ir (×2); O to 1 Ir (×2)": 3}}, "known_errors": ["Against 9 binding energies of H, O and small molecules on Ru, Rh and Ir, derived from measurements, the mean absolute error was 0.33 eV (29% of the mean size) in rev-vdW-DF2, 0.49 (43%) in r²SCAN+rVV10, 0.33 (29%) in optB88-vdW and 0.29 (25%) in RPBE. In rev-vdW-DF2, all of them were too strong. RPBE's error is mostly that of NH₃ and two alkanes, which it binds too weakly or not at all. In rev-vdW-DF2, 7 differences between them of over 0.2 eV (0.61 on average) were 25% off, and 100% had the right sign. So rev-vdW-DF2 missed our pass mark (0.2 eV and 25%, with differences under 50% off and 85% right in sign). Trends between faces are barely tested. No measured case had a halogen, a precursor or a large ligand, or was on Mo or a compound.", "That check is of clean faces. Among spectators only two values were checked, water's binding among O on Ru and CO's barrier to burning among O on Rh (with 0.44 of a layer, against the measured 0.5), and the mean absolute error was 0.18 eV (20% of the mean size) in rev-vdW-DF2, 0.33 (37%) in r²SCAN+rVV10, 0.18 (21%) in optB88-vdW and 0.27 (30%) in RPBE. These are too few for a pass.", "A lower arrangement may exist. A fragment that is no step's reactant has seldom had such a start.", "Of 161 random states and tops on covered faces, a search twice as long from another seed found one lower by over 0.1 eV for 29 (18%), by 1.12 eV at most, and only a higher one for 25. It found one for 1 of the 2 that had none.", "In 14 random cases with no spin in the narrower cells, VASP's r²SCAN+rVV10 gave the saddles' heights over their two ends within 0.008 eV of this program's on average (1.0% of their mean size), and 0.04 eV at worst."], "search": "The learned potential PET-MAD relaxed 73 starts, and then 32 changes to the lowest. Some were set aside, as a spectator broke up (10 starts); it bonded to a spectator (1 start). Another learned potential relaxed the lowest again. DFT relaxed 4 of the proposed structures.", "reaction": "H2O(g) → OH* + 0.5 H2(g)", "its_energy_eV": {"covered": {"rev-vdW-DF2": 0.02, "r²SCAN+rVV10": -0.07, "optB88-vdW": -0.04, "RPBE": 0.54, "range": "0.61 eV, 364% of their mean size (0.09 eV without RPBE)", "signs": "differ, but only by RPBE's"}, "clean": {"rev-vdW-DF2": 0.2, "r²SCAN+rVV10": 0.1, "optB88-vdW": 0.18, "RPBE": 0.67}}, "rise_from_the_clean_face_eV": {"rev-vdW-DF2": -0.18, "r²SCAN+rVV10": -0.17, "optB88-vdW": -0.22, "RPBE": -0.13, "range": "0.09 eV, 51% of their mean size (0.05 eV without RPBE)", "signs": "agree"}, "in_rev-vdW-DF2": {"bonded": "O to 1 Ir", "bonded_on_the_clean_face": "O to 2 Ir", "bonds_to_the_slab_Å": {"O1–Ir(s)": [2.0]}, "own_bonds_Å": {"O1–H2": 0.98}, "bader_charge_e": -0.44, "bader_charges_e": {"O1": -0.98, "H2": 0.54}, "work_function_eV": {"the_layer_alone": 4.07, "with_it": 4.15}, "wavenumbers_cm-1": "140 167 331 480 954 3553", "to_the_nearest_spectators_Å": ["O1–H(l) 2.31", "O1–H(l) 2.52", "O1–H(l) 4.13"], "structure_Å": "O1 0.00 0.00 2.00; H2 0.90 0.31 2.25; Ir(s) -0.03 -0.05 -0.01; H(l) 1.23 -1.87 2.55; H(l) -1.91 -0.58 3.53; H(l) -3.69 1.49 3.10"}, "notes": ["Some of the clean face's values are from a cell of another width."], "run_times": ["a search for a fragment's layers with the learned potential PET-MAD (276 atoms): 7,503 s on 16 vCPUs (AMD EPYC).", "anneals by molecular dynamics, and relaxations with a learned potential, and not DFT (192 atoms): 112 s on one shared H100.", "relaxations with a learned potential, and not DFT, 2 runs (192 to 194 atoms): 2 to 3 s each on one shared H100.", "rev-vdW-DF2 relaxation of a slab in our DFT code, 8 runs (192 to 194 atoms): 478 to 1,143 s each on 16 vCPUs (AMD EPYC, Intel Xeon).", "a run of our DFT code that needed more memory, 4 runs (192 to 194 atoms): 279 to 588 s each on 16 vCPUs (AMD EPYC, Intel Xeon).", "rev-vdW-DF2 single point on a slab in our DFT code, with a search for lower electronic states, 4 runs (192 to 194 atoms): 755 to 1,150 s each on 32 vCPUs (AMD EPYC, Intel Xeon).", "a search for a fragment's poses with the learned potential PET-MAD (152 atoms): 222 s on 16 vCPUs (AMD EPYC).", "a search for a fragment's poses among spectators with the learned potential PET-MAD (194 atoms): 1,290 s on 16 vCPUs (Intel Xeon).", "r²SCAN+rVV10 single point on a slab in our DFT code, with a search for lower electronic states, 2 runs (192 to 194 atoms): 957 to 1,226 s each on 16 vCPUs (AMD EPYC).", "optB88-vdW single point on a slab in our DFT code, with a search for lower electronic states, 2 runs (192 to 194 atoms): 298 to 366 s each on 16 vCPUs (AMD EPYC).", "RPBE single point on a slab in our DFT code, with a search for lower electronic states, 2 runs (192 to 194 atoms): 257 to 283 s each on 16 vCPUs (AMD EPYC).", "rev-vdW-DF2 single point on a slab in our DFT code, with a search for lower electronic states (192 atoms): 160 s on 16 vCPUs (AMD EPYC).", "rev-vdW-DF2 force constants of an adsorbate by finite differences in our DFT code (194 atoms): 951 s on 16 vCPUs (Intel Xeon)."]}